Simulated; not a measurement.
{"formula": "Cs2TiF6", "space_group": "P-3m1", "property": "effective masses", "method": {"name": "r²SCAN without spin–orbit coupling or phonons, as the bare bands' conductivity masses, averaged over each edge's carriers at 300 K", "program": "The DFT code and BoltzTraP2 26.3.1"}, "notes": ["A carrier's mass is the harmonic mean over directions.", "The distance to the next band is the least at one k-point, among the states within 0.1 eV of the edge.", "Values are capped at 50 mₑ. A heavier mass is only rough, and the interpolation's noise can make it far too light.", "The remaining notes are on the crystal's structure and ground state.", "The gap of a halide in r²SCAN is typically 25 to 35% too narrow, by our tests."], "caution": "Some of these results are doubtful; see the notes after them.", "structure": {"cell": {"a": 6.206, "c": 4.979}, "sites": [["Cs", "2d", "1/3", "2/3", 0.3003], ["Ti", "1a", 0, 0, 0], ["F", "6i", 0.1447, 0.8553, 0.7885]], "relaxed_in": "r²SCAN", "starting_structure": "a measured one from the Crystallography Open Database"}, "values": {"electron_mass_mₑ": "over 50", "electron_masses_by_direction_mₑ": {"in the ab plane": "over 50", "along c": "over 50"}, "electron_density_of_states_mass_mₑ": 47, "effective_density_of_conduction_states_at_300_K_per_cm3": 8.1e+21, "conduction_bottom_at": "L", "distance_to_the_next_conduction_band_eV": 0.0, "hole_mass_mₑ": 28, "hole_masses_by_direction_mₑ": {"in the ab plane": 23, "along c": "over 50"}, "hole_density_of_states_mass_mₑ": 33, "effective_density_of_valence_states_at_300_K_per_cm3": 4.8e+21, "valence_top_at": "Γ", "distance_to_the_next_valence_band_eV": 0.0}, "ground_state": {"method": "r²SCAN", "program": "dft", "energy_above_hull_meV_per_atom": 0, "magnetic_order": "none"}, "notes_on_the_results": {"notes": ["The conduction band comes within 0.02 eV of its bottom at Γ too.", "Electrons, whose edge lies at L: 57 mₑ in the ab plane and 68 along c, with a harmonic mean of 60. Their band comes within 0.02 eV of that edge at Γ, where the gap counts as direct. Their density-of-states mass, with all bands and valleys, is 47.2 mₑ. At the edge's own wavevector, the next band lies 0.07 eV higher. Among the states within 0.1 eV of the edge, that vertical distance falls to zero.", "Holes, whose edge lies at Γ: 22.8 mₑ in the ab plane and 52 along c, with a harmonic mean of 28.0. Their density-of-states mass, with all bands and valleys, is 33.3 mₑ. Two bands meet at the edge.", "The interpolation failed our checks on a uniform k-mesh of 432 points, so these masses are from one of 900, with any finer points near the band edges.", "The remaining notes are on the crystal's structure and ground state.", "Learned potentials relaxed some other structures of this formula and put them higher, and DFT didn't calculate them, so one may still be lower."], "on_the_method": {"known_error": "We have no test on bands as narrow as its electrons' and holes', whose masses depend strongly on the functional, and whose real carriers often hop as small polarons."}}, "run_times": {"this_property": ["r²SCAN single point with band energies, 5 runs (9 atoms, 80 k-points): from 4 s (bands at 1 k-point) to 10 s (bands at 100 k-points) on 4 vCPUs (AMD EPYC), summing to 34 s.", "r²SCAN single point with band energies, 5 runs (9 atoms, 80 k-points): from 7 s (bands at 335 k-points) to 14 s (bands at 320 k-points) on 16 vCPUs (AMD EPYC), summing to 50 s.", "BoltzTraP2, band interpolation and Boltzmann transport, 2 runs (9 atoms, 10 bands): 7 s (68 irreducible k-points) and 9 s (403 irreducible k-points) on 4 vCPUs (AMD EPYC).", "Together these used 17 vCPU-minutes."]}}